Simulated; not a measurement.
{"formula": "RuPSe", "space_group": "P2_1/c", "property": "point defect", "of": {"defect": "Br on Se's site"}, "method": {"name": "HSE06 supercell at one k-point, with the atoms held where r²SCAN left them after a search in PBEsol, and corrected for its size", "program": "VASP 6.6.1, with our DFT code for the band gap and the permittivities, and pydefect 0.10.1 for the correction"}, "notes": ["Charges from +1 to −1 were calculated, in a supercell of 72 atoms whose images lie 11.2 Å apart. There, at one mean-value k-point, away from Γ, VASP relaxed eleven defect structures with PBEsol, and then, with r²SCAN, the best at each charge that the defect held. A relaxation stops, often at its first step in the second functional, once it is predicted to gain under 4 meV more in the first or 8 meV in the second, and that gain is counted. One that runs out of steps may have up to 50 meV left. The size correction (after Kumagai and Oba) uses a static permittivity of 26 to 27 by axis.", "Only the nearest neighbours are listed, so longer bonds may be left out."], "caution": "The crystal's structure or ground state is in some doubt; see the notes after the results.", "structure": {"cell": {"a": 5.937, "b": 5.948, "c": 6.016, "beta": 112.01}, "sites": [["Ru", "4e", 0.2355, 0.0098, 0.2102], ["P", "4e", 0.3553, 0.1282, 0.6203], ["Se", "4e", 0.1657, 0.6234, 0.308]], "relaxed_in": "r²SCAN", "starting_structure": "a calculated one from the Materials Project"}, "values": {"host_band_gap_eV": 0.82, "stable_charges": [1, 0, -1], "transition_levels": [{"charges": "+1/0", "above_valence_band_eV": 0.35, "below_conduction_band_eV": 0.47}, {"charges": "0/-1", "above_valence_band_eV": 0.6, "below_conduction_band_eV": 0.22}]}, "ground_state": {"method": "r²SCAN", "program": "our DFT code", "energy_above_hull_meV_per_atom": 157, "magnetic_order": "none"}, "notes_on_the_results": {"notes": ["VASP then ran HSE06 on three of the defect's structures and on the perfect cell, with the atoms held. Those are the states that were stable in r²SCAN or might become so, and the hybrid hasn't tested any other charge. The valence-band top is the perfect cell's highest level, moved by r²SCAN's step from its k-point to the true top, and the gap of 0.8 eV is HSE06's by our DFT code.", "As the Fermi level rises through the gap, the defect's charge goes from +1 to 0, then −1. (+1/0) lies 0.35 eV above the valence-band top and 0.47 eV below the conduction-band bottom. (0/−1) lies 0.60 eV above the valence-band top and 0.22 eV below the conduction-band bottom.", "Counting from the valence-band top, the study from r²SCAN's energies, in the same gap, has (+1/0) at 0.49 eV; (0/−1) at 0.71 eV.", "At a charge of +1, it has 3 Ru at 2.46 Å and 1 P at 2.59 Å, where Se had 1 P at 2.40 Å and 3 Ru at 2.44 Å. At a charge of 0, with one unpaired electron and 66% of the atoms' spin on two Ru, it has 3 Ru at 2.48 to 2.52 Å and 1 P at 2.57 Å, where Se had 1 P at 2.40 Å and 3 Ru at 2.44 Å. At a charge of −1, it has 3 Ru at 2.51 to 2.57 Å and 1 P at 2.56 Å, where Se had 1 P at 2.40 Å and 3 Ru at 2.44 Å.", "The remaining notes are on the crystal's structure and ground state.", "The crystal lies 157 meV per atom above another structure of this formula, one from our own calculations in space group P2_1/c too but with its atoms arranged differently.", "In r²SCAN, a gap as narrow as this crystal's is often half the real one, or less."], "on_the_method": {"known_error": "Twenty donors' levels were 0.13 eV from measured ones on average, but the eight deeper than 0.1 eV were 0.3 off and the worst 1.2."}}, "run_times": {"this_property": ["Our DFT code, r²SCAN single point (12 atoms, 48 k-points): 6 s on 4 vCPUs (Intel Xeon 6975P-C).", "Our DFT code, HSE06 single point with band energies (12 atoms, 80 k-points, bands at 3 k-points): 2.1 min on 16 vCPUs (AMD EPYC).", "Our DFT code, HSE06 single point (12 atoms, 80 k-points): 64 s on 16 vCPUs (AMD EPYC).", "Our DFT code, r²SCAN single point with band energies (12 atoms, 96 k-points, bands at 4 k-points): 13 s on 4 vCPUs (AMD EPYC).", "Our DFT code, r²SCAN DFPT Γ-point phonons, permittivity and Born charges with their ground state (12 atoms, 120 k-points, further k-points of its own for the field's response): 1.9 min on 16 vCPUs (AMD EPYC).", "pydefect, finite-size charge corrections, 12 runs: 2 to 3 s each on 4 vCPUs, summing to 28 s.", "Its runs, timed or not, include those on the perfect crystal, and the semilocal search for the defect's structures."]}}